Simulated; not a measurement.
{"formula": "Ag2AsPSe4", "space_group": "P1", "property": "Seebeck coefficient against doping and temperature", "of": {"carriers": "electrons"}, "method": {"name": "Boltzmann equation at a constant relaxation time, on r²SCAN's bands with spin–orbit coupling and without rVV10", "program": "The DFT code and BoltzTraP2 26.3.1", "known_error": "In our only tests with gaps over 1 eV in r²SCAN, on three oxides and TiCoSb, whose gaps reach 2.2 eV, it fell short of all 14 measured coefficients, typically by a third."}, "notes": ["BoltzTraP2 interpolated the bands from 635 k-points that symmetry leaves distinct, and misses further points near the edges by about 1 meV.", "Each mass is that of one parabolic band with as many electrons and the same conductivity or Seebeck coefficient.", "The values without an axis are for grains of all orientations side by side. In so low a symmetry the axes are the conductivity's principal ones, which are found anew at each doping and temperature.", "While one sign of carrier conducts, the coefficient depends on how the relaxation time changes with energy, and not on its length. The second set of values has scattering in proportion to the density of states, which in doped crystals missed measurements by more, nearly always falling short, and sometimes had the wrong sign.", "The highest power factor is sought among the dopings of 10¹⁷ to 10²¹ per cm³ that give the coefficient the carriers' own sign, and leave the Fermi level within 0.5 eV of the gap.", "Doping only moves the Fermi level in the static crystal's bands, which is crude at 10²¹ per cm³. Phonon drag and polarons are left out, and whether the crystal can be so doped or so heated isn't calculated.", "The remaining notes are on the crystal's structure and ground state.", "r²SCAN+rVV10 puts Cu's and Ag's filled d levels too high, so such a compound's gap is typically 0.6 to 1.1 eV too narrow, and can close."], "caution": "Some of these results are doubtful; see the notes after them.", "values": {"net_doping_per_cm3": [1e+18, 1e+19, 1e+20, 1e+21], "seebeck_coefficient_microvolt_per_K": {"300 K": [-483, -298, -168, -69], "600 K": [-653, -456, -272, -116], "900 K": [-720, -522, -328, -147]}, "seebeck_coefficient_with_scattering_by_density_of_states_microvolt_per_K": {"300 K": [-364, -174, -36, -16], "600 K": [-504, -308, -131, -35], "900 K": [-593, -396, -206, -64]}, "seebeck_coefficient_by_axis_microvolt_per_K": {"best conducting": {"300 K": [-472, -286, -154, -69], "600 K": [-633, -437, -276, -117], "900 K": [-723, -526, -330, -148]}, "second": {"300 K": [-486, -301, -174, -59], "600 K": [-658, -461, -254, -103], "900 K": [-704, -506, -312, -135]}, "third": {"300 K": [-509, -325, -194, -84], "600 K": [-684, -488, -300, -134], "900 K": [-744, -546, -350, -163]}}, "conductivity_over_relaxation_time_1e18_per_ohm_m_s": {"300 K": [0.051, 0.5, 4.5, 31], "600 K": [0.037, 0.37, 3.5, 27], "900 K": [0.028, 0.28, 2.7, 22]}, "conductivity_over_relaxation_time_by_axis_1e18_per_ohm_m_s": {"best conducting": {"300 K": [0.073, 0.71, 5.9, 40], "600 K": [0.046, 0.46, 4.3, 34], "900 K": [0.035, 0.35, 3.4, 28]}, "second": {"300 K": [0.06, 0.59, 5.4, 34], "600 K": [0.045, 0.45, 4.2, 29], "900 K": [0.032, 0.32, 3.1, 23]}, "third": {"300 K": [0.022, 0.22, 2.2, 20], "600 K": [0.02, 0.2, 2.0, 18], "900 K": [0.018, 0.17, 1.7, 16]}}, "undoped_seebeck_coefficient_microvolt_per_K": {"900 K": -217}, "undoped_seebeck_coefficient_with_scattering_by_density_of_states_microvolt_per_K": {"900 K": -638}, "undoped_seebeck_coefficient_by_axis_microvolt_per_K": {"best conducting": {"900 K": -124}, "second": {"900 K": -376}, "third": {"900 K": -137}}, "undoped_conductivity_over_relaxation_time_1e18_per_ohm_m_s": {"900 K": 0.00066}, "undoped_conductivity_over_relaxation_time_by_axis_1e18_per_ohm_m_s": {"best conducting": {"900 K": 0.00083}, "second": {"900 K": 0.0007}, "third": {"900 K": 0.00044}}, "undoped_carriers_of_each_sign_per_cm3": {"900 K": 1.4e+16}, "fermi_level_above_the_conduction_band_bottom_eV": {"300 K": [-0.07, 0.0, 0.08, 0.21], "600 K": [-0.23, -0.11, 0.02, 0.18], "900 K": [-0.43, -0.25, -0.07, 0.14]}, "conductivity_mass_in_electron_masses": {"300 K": [0.55, 0.56, 0.63, 0.9], "600 K": [0.75, 0.76, 0.8, 1.0], "900 K": [1.0, 1.0, 1.0, 1.3]}, "seebeck_mass_in_electron_masses": {"300 K": [0.92, 1.0, 1.6, 2.3], "600 K": [1.7, 1.7, 1.9, 2.2], "900 K": [1.9, 1.9, 2.0, 2.0]}, "highest_power_factor_over_relaxation_time_1e10_W_per_m_K2_s": {"300 K": 17, "600 K": 39, "900 K": 50}, "doping_at_that_power_factor_per_cm3": {"300 K": 4e+20, "600 K": 6e+20, "900 K": 7e+20}, "seebeck_coefficient_at_that_power_factor_microvolt_per_K": {"300 K": -105, "600 K": -153, "900 K": -176}, "gap_of_these_bands_eV": 1.6}, "structure": {"cell": {"a": 5.795, "b": 5.79, "c": 6.183, "alpha": 90.95, "beta": 91.35, "gamma": 99.41}, "sites": [["Ag", "1a", 0, 0, 0], ["Ag", "1a", -0.0169, 1.0108, 0.4965], ["As", "1a", 0.3582, 0.618, 0.8109], ["P", "1a", 0.5884, 0.3524, 0.3123], ["Se", "1a", 0.2408, 0.4038, 0.1378], ["Se", "1a", 0.3958, 0.2453, 0.6279], ["Se", "1a", 0.6195, 0.9776, 0.2375], ["Se", "1a", 0.9596, 0.6384, 0.7433]], "relaxed_in": "r²SCAN+rVV10", "starting_structure": "a calculated one from the Alexandria database"}, "ground_state": {"method": "r²SCAN+rVV10", "program": "dft", "energy_above_hull_meV_per_atom": 87, "magnetic_order": "none"}, "notes_on_the_results": {"notes": ["The bands have a gap of 1.60 eV, against a gap of 1.66 eV without spin–orbit coupling.", "Within 0.3 eV of their bottom, the conduction bands have minima at a point near k = (−0.53, 0.24, 0.32) (2 valleys, in one spin–orbit branch), at a point near k = (−0.53, 0.24, 0.32) (2 valleys, in one spin–orbit branch, 0.07 eV higher), at a point near k = (0.01, 0.04, −0.22) (2 valleys, 0.09 eV higher) and at the zone-boundary point k = (0.5, −0.5, 0) (one valley, in one spin–orbit branch, 0.10 eV higher). Here k is in the reciprocal axes of the conventional cell. Valleys with a barrier of under 15 meV between them count as one. Where the coupling parts the spins, a valley that is named for a point may lie beside it.", "The undoped values hang on the gap, and the coefficient above all on the assumption that electrons and holes have the same relaxation time. At 900 K they hold only for a perfect crystal, since a real one's defects can outnumber so few carriers. At 900 K the coefficient can be tens of μV/K off, since the sums count no state over 18 kT from the Fermi level. At 300 and 600 K the gap is too wide for the sums to give them."]}, "run_times": {"this_property": ["r²SCAN single point (8 atoms, 48 k-points): 15 s on 4 vCPUs (AMD EPYC).", "r²SCAN single point (8 atoms, 200 k-points): 14 s on 16 vCPUs (AMD EPYC).", "r²SCAN single point with band energies (8 atoms, 48 k-points, bands at 190 k-points): 21 s on 16 vCPUs (AMD EPYC).", "r²SCAN single point with band energies, 2 runs (8 atoms, 48 k-points): 18 s (bands at 45 k-points) and 39 s (bands at 93 k-points) on 4 vCPUs (AMD EPYC).", "r²SCAN+SOC single point with band energies, 4 runs (8 atoms, 48 k-points): from 73 s (bands at 101 k-points) to 4.3 min (bands at 265 k-points) on 16 vCPUs (Intel Xeon), summing to 8.6 min.", "BoltzTraP2, band interpolation and Boltzmann transport (8 atoms, 16 bands, 635 irreducible k-points): 12 s on 4 vCPUs (AMD EPYC).", "BoltzTraP2, band interpolation and search for valleys (8 atoms, 16 bands, 635 irreducible k-points): 8 s on 4 vCPUs (AMD EPYC).", "Together these used 2.6 vCPU-hours."]}}